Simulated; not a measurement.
{"series": "Exchange of Br in HfBr4 with a co-reactant, in the gas", "what_changes": "the co-reactant", "about": "These values are gathered from the members' own records, and the series may have further members that aren't given here. A pair of members is compared in the methods that have both. The methods disagree on it if two put it in opposite orders, each by more than any stated margin, and it's otherwise too close to tell if one is within that margin. Signs are counted likewise. A percentage is null where the mean size is within the margin. Agreement between methods doesn't show that they're right.", "quantities": [{"quantity": "the reaction's enthalpy at 298 K, in kJ/mol", "methods_and_checks": ["Single points, in Gaussian bases, on PBE0-D3(BJ) structures, with shared vibrational and spin–orbit terms. CCSD(T) is in a triple-zeta basis, with MP2's correction to quadruple zeta. A member may never have been made. The check that follows covers only the members that are marked as within it. On 30 measured exchange enthalpies (nearly all the mean, per ligand, of replacing all of a centre's halides, methyls or hydrides with HF or water), ωB97M-V is off by a mean of 5 kJ/mol (11%), and passes the marks that were set beforehand."], "members": [{"member": "HF, which leaves F on the centre and gives H–Br", "note": "It's within the check.", "ωB97M-V": -26.4, "PBE0-D3(BJ)": -16.8, "r²SCAN-D4": -27.5, "ωB97M(2)": -17.4, "CCSD(T)": -23.1}, {"member": "NH3, which leaves NH2 on the centre and gives H–Br", "ωB97M-V": 69.6, "PBE0-D3(BJ)": 75.7, "r²SCAN-D4": 74.2, "ωB97M(2)": 77.4, "CCSD(T)": 73.9}, {"member": "H2O, which leaves OH on the centre and gives H–Br", "ωB97M-V": 5.6, "PBE0-D3(BJ)": 15.7, "r²SCAN-D4": 9.9, "ωB97M(2)": 13.6, "CCSD(T)": 7.2}, {"member": "H2S, which leaves SH on the centre and gives H–Br", "ωB97M-V": 64.0, "PBE0-D3(BJ)": 62.0, "r²SCAN-D4": 63.2, "ωB97M(2)": 67.5, "CCSD(T)": 66.3}], "agreement": {"margin": 4.0, "all methods": {"on_each_member's_sign": {"agree": 4, "disagree": 0}, "on_each_pair's_order": {"agree": 6, "disagree": 0}}, "PBE0-D3(BJ) against ωB97M-V": {"on_each_member's_sign": {"agree": 4, "disagree": 0}, "on_each_pair's_order": {"agree": 6, "disagree": 0}, "mean_difference": 5.95, "mean_absolute_difference_as_percent_of_the_mean_size": 16.8, "mean_absolute_difference_in_changes_between_members_as_percent_of_their_mean_size": 11.5}, "r²SCAN-D4 against ωB97M-V": {"on_each_member's_sign": {"agree": 4, "disagree": 0}, "on_each_pair's_order": {"agree": 6, "disagree": 0}, "mean_difference": 1.75, "mean_absolute_difference_as_percent_of_the_mean_size": 6.5, "mean_absolute_difference_in_changes_between_members_as_percent_of_their_mean_size": 6.4}, "ωB97M(2) against ωB97M-V": {"on_each_member's_sign": {"agree": 4, "disagree": 0}, "on_each_pair's_order": {"agree": 6, "disagree": 0}, "mean_difference": 7.08, "mean_absolute_difference_as_percent_of_the_mean_size": 17.1, "mean_absolute_difference_in_changes_between_members_as_percent_of_their_mean_size": 4.8}, "CCSD(T) against ωB97M-V": {"on_each_member's_sign": {"agree": 4, "disagree": 0}, "on_each_pair's_order": {"agree": 6, "disagree": 0}, "mean_difference": 2.88, "mean_absolute_difference_as_percent_of_the_mean_size": 6.9, "mean_absolute_difference_in_changes_between_members_as_percent_of_their_mean_size": 2.6}}}, {"quantity": "the saddle point's enthalpy over the separate reactants at 298 K, in kJ/mol", "methods_and_checks": ["Single points, in Gaussian bases, on PBE0-D3(BJ) structures, with shared vibrational and spin–orbit terms. CCSD(T) is in a triple-zeta basis, with MP2's correction to quadruple zeta. A member may never have been made. The check that follows covers only the members that are marked as within it. A check on 9 measured activation energies (of β-hydride elimination from alkyls of B, Al and Ga, and of the decay of SiH4, Si2H6 and GeH4) missed its marks, as only 5 gave a saddle in PBE0. With ωB97M-V added for such saddles, 9 of the same cases give one, and ωB97M-V is off by a mean of 10 kJ/mol (6.3%), and most on Si2H6, whose saddle lies under its products. Its changes between like molecules are 83% off, and too few are clear for a verdict. Any complex of the two reactants isn't calculated here. Where a Lewis acid meets a base such as NH3 or H2O, the barrier from their complex can be higher by 100 kJ/mol or more."], "members": [{"member": "HF, which leaves F on the centre and gives H–Br", "ωB97M-V": 3.8, "PBE0-D3(BJ)": 3.4, "r²SCAN-D4": -8.1, "ωB97M(2)": 10.7, "CCSD(T)": 9.1}, {"member": "NH3, which leaves NH2 on the centre and gives H–Br", "ωB97M-V": 73.3, "PBE0-D3(BJ)": 65.3, "r²SCAN-D4": 63.1, "ωB97M(2)": 79.6, "CCSD(T)": 76.1}, {"member": "H2O, which leaves OH on the centre and gives H–Br", "ωB97M-V": 16.5, "PBE0-D3(BJ)": 16.7, "r²SCAN-D4": 10.3, "ωB97M(2)": 22.7, "CCSD(T)": 18.9}, {"member": "H2S, which leaves SH on the centre and gives H–Br", "ωB97M-V": 70.6, "PBE0-D3(BJ)": 54.7, "r²SCAN-D4": 57.3, "ωB97M(2)": 73.9, "CCSD(T)": 72.4}], "agreement": {"margin": 4.0, "all methods": {"on_each_member's_sign": {"agree": 3, "disagree": 1}, "on_each_pair's_order": {"agree": 5, "disagree": 0, "too_close_to_tell": 1}}, "PBE0-D3(BJ) against ωB97M-V": {"on_each_member's_sign": {"agree": 3, "disagree": 0, "too_close_to_tell": 1}, "on_each_pair's_order": {"agree": 5, "disagree": 0, "too_close_to_tell": 1}, "mean_difference": -6.02, "mean_absolute_difference_as_percent_of_the_mean_size": 14.9, "mean_absolute_difference_in_changes_between_members_as_percent_of_their_mean_size": 21.3}, "r²SCAN-D4 against ωB97M-V": {"on_each_member's_sign": {"agree": 3, "disagree": 0, "too_close_to_tell": 1}, "on_each_pair's_order": {"agree": 5, "disagree": 0, "too_close_to_tell": 1}, "mean_difference": -10.4, "mean_absolute_difference_as_percent_of_the_mean_size": 25.3, "mean_absolute_difference_in_changes_between_members_as_percent_of_their_mean_size": 8.8}, "ωB97M(2) against ωB97M-V": {"on_each_member's_sign": {"agree": 3, "disagree": 0, "too_close_to_tell": 1}, "on_each_pair's_order": {"agree": 5, "disagree": 0, "too_close_to_tell": 1}, "mean_difference": 5.68, "mean_absolute_difference_as_percent_of_the_mean_size": 13.8, "mean_absolute_difference_in_changes_between_members_as_percent_of_their_mean_size": 4.2}, "CCSD(T) against ωB97M-V": {"on_each_member's_sign": {"agree": 3, "disagree": 0, "too_close_to_tell": 1}, "on_each_pair's_order": {"agree": 5, "disagree": 0, "too_close_to_tell": 1}, "mean_difference": 3.08, "mean_absolute_difference_as_percent_of_the_mean_size": 7.5, "mean_absolute_difference_in_changes_between_members_as_percent_of_their_mean_size": 4.2}}}]}